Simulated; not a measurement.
{"reaction": "[Pt(CH₃N₅)(OH)(H₂O)₂]⁺ + CH₂N₅⁻ ⇌ [Pt(CH₂N₅)₂(H₂O)₂] + H₂O", "what": "Binding of CH₂N₅⁻, to give Pt(II) with 2 × 5-aminotetrazolate, at a net charge of 0", "ligand": {"name": "5-aminotetrazolate", "as_a_neutral_molecule": "CH₃N₅", "SMILES_without_its_movable_protons,_and_with_its_donors_numbered": "Nc1[n-:1][n:2][n:3][n:4]1"}, "about": "An equilibrium in water at 25 °C and infinite dilution, of the sort that decides what wet etches, cleans and polishes dissolve and keep in solution. A complex here has one central atom, and is given in its lowest form found, with whatever number of bound waters that has. Ions and ligands are crossed to fill series, so many of these species would really precipitate, polymerise or react further, or form too slowly to be seen, and none of that is considered.", "series": ["Binding of CH₂N₅⁻, to give M(II) with 2 × 5-aminotetrazolate, at a net charge of 0", "Binding of L, with a charge of −1, to give Pt(II) with 2 × L, at a net charge of 0", "Binding of CH₂N₅⁻, to give Pt(II) with n × 5-aminotetrazolate, at a net charge of +2 − n"], "method": {"solvent": "There are two models of the water, both inside a continuum. The fuller one gives each solute 12 explicit outer waters, beyond any that are bound to its centre. The other has no outer waters. The continuum has no hydrogen bonds, and hydrates small or highly charged ions too weakly, so without outer waters a reaction that neutralises charge is often too favourable by many powers of ten.", "structures": "The learned potential OrbMol-v2, with a cheap continuum and corrections from DFT, searched the number of bound waters, the donors, the protons' places, the shape and the conformation. The lowest forms were then relaxed in B3LYP-D4 by PySCF, in C-PCM water with SMD's radii, with def2-SVP on H to F, def2-TZVP on heavier atoms (less the main groups' f functions), and diffuse functions on N, chalcogens and halogens. They were ranked by their free energy in ωB97M-V, the main method, less 8 kJ/mol for each bound water, which is our estimate of its gain from outer waters. The lowest was given outer waters, as were any close second and any likely form with one or two more bound waters, which may last only among outer ones. The lowest of those was then taken, by that method and the potential's vibrations, or by DFT's own where those were in doubt. It's used in every method. The model with no outer waters uses the form from which that cluster was begun, which needn't be its own lowest. Except under its clusters, a species is described below as it is with no outer waters.", "outer_waters": "The learned potential searched about 250 arrangements of the outer waters on that form, and B3LYP-D4 relaxed the whole of the likeliest cluster in which the solute keeps its protons and ligands. Its vibrations are from one-sided differences of DFT's forces, less the potential's estimate of their anharmonic error. A solute X has the chemical potential of X(H₂O)₁₂, less that of (H₂O)₁₂ at a twelfth of the liquid's concentration. One minimum so stands for the liquid's many arrangements. Bound waters may come off as it relaxes, which leaves more than 12 outer ones, and those further ones are subtracted at water's own chemical potential. The solute's conformation isn't searched again among the waters, so it may keep an inner hydrogen bond that they would really open. A free ligand, or an ion with only water's ligands, usually has the mean of two or three independent searches. Any CCSD(T) value with outer waters is ωB97M-V's, plus what CCSD(T) changes in the reaction without them, in which each proton is for this counted as H₃O⁺ less H₂O. There is none if a species has another form among the waters.", "free_energies": "All methods share the terms for nuclear motion: a rigid rotor with B3LYP-D4's unscaled harmonic vibrations, from differences of its forces, with Grimme's free-rotor entropy for modes under about 100 cm⁻¹. Small imaginary wavenumbers, which waters' nearly free turns often give, count as real. The terms include the spin's multiplicity and the symmetry number, which for a complex and its clusters is that of its donors on the nearest ideal polyhedron, halved if it's chiral and its ligand isn't. A linear complex has the whole molecule's, if that is larger. Other forms, conformers and orbital degeneracy aren't counted. Solutes are at 1 mol/L, and water is the pure liquid.", "energies": "Final energies are single points by PySCF, in the def2-TZVPD basis with density fitting, in SMD's continuum of water at 25 °C, with SMD18's radii for Br and I and at least 2 Å for each metal. Elements past Kr have def2's scalar-relativistic core potentials, and there is no other relativity, no spin–orbit coupling and no counterpoise correction. The second continuum is C-PCM, with 1.2 times the van der Waals radii (1.32 Å for H, and at least 2.4 Å for metals) and no surface tensions. The values in a vacuum are on the same structures. There most ions with two or more negative charges don't bind their last electrons, which only the basis holds in. CCSD(T) is a composite estimate of its basis limit in a vacuum, with ωB97M-V's solvation energy added: Hartree–Fock in quadruple zeta, MP2's correlation extrapolated from triple and quadruple zeta (both by PySCF), and Psi4's DLPNO-CCSD(T) less its local MP2 in triple zeta, with its normal cut-offs, but for a tight one on pairs and looser ones on triples. The bases are jun-cc-pV(n+d)Z for H, B to F and Al to Cl, cc-pwCVnZ for the d block, and aug-cc-pwCVnZ less its highest diffuse shell for the heavier p block, with core potentials from Cu on. The d block's outer cores and the heavier p block's d shells are correlated, and other cores are frozen. On 14 small reactions of ours, the local approximation was 0.014 eV (0.6% of their mean size) from canonical CCSD(T) on average, and at most 0.04 eV (3%), and bound every complex a little too weakly.", "water": "With outer waters, a water molecule's chemical potential is the step from (H₂O)₁₂ to (H₂O)₁₃, by the means of about 16 searches of each. Without them, it's that of one molecule in the continuum, at 55.34 mol/L.", "properties": "Charges, spins and Wiberg's bond orders are of ωB97M-V's orbitals in SMD, in intrinsic atomic orbitals that are built on the free atoms' Hartree–Fock orbitals. The frontier levels are that calculation's too, where the lowest empty one is often a diffuse state, and the dipole is about the centre of mass.", "tests": "Of 464 species that were searched again with twice the starts, 13 came out over 14 kJ/mol lower with outer waters, which is 2.5 powers of ten in a constant, and 13 as much higher. The largest fall was 25 kJ/mol. Of 925 searches of outer waters on ions that had several, 1 ended over 25 kJ/mol above their middle one, or the lower of two. Such a stray is left out, but wouldn't be noticed in a complex with a ligand, which nearly always has only one. In 189 reactions with no outer waters, ωB97M-V/def2-QZVPPD was 2.9 kJ/mol from the main method on average (4.2% of their free energies' mean size). In 189 reactions with no outer waters, ωB97M-V by Psi4 was 0.9 kJ/mol from the main method on average (1.3% of their free energies' mean size).", "runs": "The runs below include those on rival forms, whose warnings needn't apply to the forms that are used."}, "results": [{"model": "with 12 outer waters", "equation": "[Pt(CH₃N₅)(OH)(H₂O)₂]⁺ + CH₂N₅⁻ ⇌ [Pt(CH₂N₅)₂(H₂O)₂] + H₂O", "known_error": "Against 553 binding constants that were measured, or follow from measured constants, ωB97M-V's values with 12 outer waters were 2.5 powers of ten off on average (50% of their mean size), with a mean error of +1.8. The other methods' average misses were: PBE0-D3(BJ) 3.3, r²SCAN-D4 2.9, CCSD(T) 2.5 (on 131). Between like-charged cases that differ only in the ion or the ligand, the 2741 changes were off by 67% of their measured mean size, and 92% of the 1754 of a power of ten or more had the right sign. Within one oxidation state, the 2708 changes were off by 67% of their measured mean size, and 92% of the 1736 of a power of ten or more had the right sign. The check of ωB97M-V, whose marks were 2 powers of ten, 50% and 85%, was missed. For the 270 with a ligand that we class, like this one, as binding by one donor, the mean error was +0.3, with a standard deviation of 1.9. For the 47 with this case's charges, the mean error was +0.0, with a standard deviation of 2.1. Too few have this ion or this ligand to give an error for those.", "scatter": "Independent searches of one solute's outer waters scatter by about 6 kJ/mol, which here is a standard deviation of about 1.5 in the value.", "log₁₀ K of binding": {"ωB97M-V": 12.4, "PBE0-D3(BJ)": 12.3, "r²SCAN-D4": 12.1, "CCSD(T)": 13.7}, "agreement": "The 4 methods agree in sign, and span 1.6, or 13% of ωB97M-V's value. They share the structures and the model of the water, whose errors aren't in that spread."}, {"model": "with no outer waters", "equation": "[Pt(CH₃N₅)(OH)(H₂O)₂]⁺ + CH₂N₅⁻ ⇌ [Pt(CH₂N₅)₂(H₂O)₂] + H₂O", "known_error": "Against 553 binding constants that were measured, or follow from measured constants, ωB97M-V's values with no outer waters were 9.3 powers of ten off on average (185% of their mean size), with a mean error of +9.3. The other methods' average misses were: PBE0-D3(BJ) 10.0, r²SCAN-D4 10.1, LC-ωPBE-D3(BJ) 10.4, CCSD(T) 9.1 (on 188). Between like-charged cases that differ only in the ion or the ligand, the 2741 changes were off by 121% of their measured mean size, and 93% of the 1754 of a power of ten or more had the right sign. Within one oxidation state, the 2708 changes were off by 120% of their measured mean size, and 93% of the 1736 of a power of ten or more had the right sign. The check of ωB97M-V, whose marks were 2 powers of ten, 50% and 85%, was missed. For the 270 with a ligand that we class, like this one, as binding by one donor, the mean error was +6.9, with a standard deviation of 5.1. For the 47 with this case's charges, the mean error was +7.4, with a standard deviation of 4.2. Too few have this ion or this ligand to give an error for those.", "log₁₀ K of binding": {"ωB97M-V": 12.9, "PBE0-D3(BJ)": 14.7, "r²SCAN-D4": 14.3, "LC-ωPBE-D3(BJ)": 13.7, "CCSD(T)": 14.2}, "agreement": "The 5 methods agree in sign, and span 1.8, or 14% of ωB97M-V's value. They share the structures and the model of the water, whose errors aren't in that spread.", "in_another_continuum": {"ωB97M-V in C-PCM": 13.1}}], "free_energy's_parts_kJ_per_mol": {"ωB97M-V energy in a vacuum": -506.1, "ωB97M-V SMD solvation": 401.9, "B3LYP-D4 nuclear motion, with spin and symmetry": 30.5, "total with no outer waters": -73.7, "ωB97M-V change to the model with outer waters": 2.9, "total with 12 outer waters": -70.8}, "species": [{"species": "[Pt(CH₃N₅)(OH)(H₂O)₂]⁺", "spin": "singlet", "spins_tried": ["singlet"], "coordination_number": 4, "shape": "square planar", "opposite_each_other": ["H₂O and OH", "H₂O and ring N (like atom 1) of CH₃N₅"], "bonds_to_the_centre": [{"donor": "ring N (like atom 1) of CH₃N₅", "B3LYP-D4_lengths_Å": [1.994], "ωB97M-V_bond_orders": [0.49]}, {"donor": "OH", "B3LYP-D4_lengths_Å": [1.993], "ωB97M-V_bond_orders": [0.55]}, {"donor": "H₂O", "B3LYP-D4_lengths_Å": [2.081, 2.104], "ωB97M-V_bond_orders": [0.3, 0.29]}], "ωB97M-V_charges_e": {"Pt": 0.86, "CH₃N₅": 0.28, "H₂O, on average": 0.19, "OH": -0.52}, "the_ligands'_movable_protons_are_on": {"ring N (like atom 1)": 1}, "most_positive_proton": {"on": "O", "ωB97M-V_charge_e": 0.451, "B3LYP-D4_bond_length_Å": 0.975}, "ωB97M-V_levels_eV": {"highest filled": -9.314, "lowest empty": 0.584}, "ωB97M-V_dipole_D": 1.78, "ωB97M-V_SMD_solvation_energy_kJ_per_mol": -295.0, "CCSD_T1_diagnostic": 0.0159, "B3LYP-D4_zero_point_energy_kJ_per_mol": 343.1, "symmetry_number": 1, "searched": {"relaxations by the learned potential": 440, "constitutions ranked by DFT": 43, "forms that DFT began to relax": 9}, "its_clusters_with_outer_waters": [{"hydrogen_bonds_given_to_the_outer_waters": 6, "hydrogen_bonds_taken_from_them": 4, "ωB97M-V_charge_on_them_e": 0.31, "B3LYP-D4_bonds_to_the_centre_Å": {"ring N (like atom 1) of CH₃N₅": [2.011], "OH": [2.009], "H₂O": [2.052, 2.084]}, "ωB97M-V_chemical_potential_less_that_with_no_outer_waters_kJ_per_mol": -21.2}]}, {"species": "CH₂N₅⁻", "spin": "singlet", "most_positive_proton": {"on": "N", "ωB97M-V_charge_e": 0.323, "B3LYP-D4_bond_length_Å": 1.018}, "ωB97M-V_most_negative_donor's_charge_e": -0.46, "ωB97M-V_levels_eV": {"highest filled": -8.246, "lowest empty": 1.527}, "ωB97M-V_dipole_D": 6.86, "ωB97M-V_SMD_solvation_energy_kJ_per_mol": -283.6, "CCSD_T1_diagnostic": 0.0136, "B3LYP-D4_zero_point_energy_kJ_per_mol": 131.9, "symmetry_number": 1, "searched": {"relaxations by the learned potential": 176, "constitutions ranked by DFT": 1, "forms that DFT began to relax": 3}, "its_clusters_with_outer_waters": [{"hydrogen_bonds_given_to_the_outer_waters": 1, "hydrogen_bonds_taken_from_them": 5, "ωB97M-V_charge_on_them_e": -0.41, "ωB97M-V_chemical_potential_less_that_with_no_outer_waters_kJ_per_mol": 4.0}, {"hydrogen_bonds_given_to_the_outer_waters": 1, "hydrogen_bonds_taken_from_them": 6, "ωB97M-V_charge_on_them_e": -0.39, "ωB97M-V_chemical_potential_less_that_with_no_outer_waters_kJ_per_mol": 0.6}, {"hydrogen_bonds_given_to_the_outer_waters": 2, "hydrogen_bonds_taken_from_them": 6, "ωB97M-V_charge_on_them_e": -0.38, "ωB97M-V_chemical_potential_less_that_with_no_outer_waters_kJ_per_mol": 3.7}]}, {"species": "[Pt(CH₂N₅)₂(H₂O)₂]", "spin": "singlet", "spins_tried": ["singlet"], "coordination_number": 4, "shape": "square planar", "opposite_each_other": ["H₂O and ring N (like atom 1) of CH₂N₅", "H₂O and ring N (like atom 2) of CH₂N₅"], "bonds_to_the_centre": [{"donor": "ring N (like atom 2) of CH₂N₅", "B3LYP-D4_lengths_Å": [1.993], "ωB97M-V_bond_orders": [0.51]}, {"donor": "ring N (like atom 1) of CH₂N₅", "B3LYP-D4_lengths_Å": [2.011], "ωB97M-V_bond_orders": [0.51]}, {"donor": "H₂O", "B3LYP-D4_lengths_Å": [2.083, 2.083], "ωB97M-V_bond_orders": [0.31, 0.31]}], "ωB97M-V_charges_e": {"Pt": 0.85, "CH₂N₅, on average": -0.58, "H₂O, on average": 0.15}, "most_positive_proton": {"on": "O", "ωB97M-V_charge_e": 0.448, "B3LYP-D4_bond_length_Å": 0.974}, "ωB97M-V_levels_eV": {"highest filled": -8.812, "lowest empty": 0.681}, "ωB97M-V_dipole_D": 15.6, "ωB97M-V_SMD_solvation_energy_kJ_per_mol": -145.9, "CCSD_T1_diagnostic": 0.0154, "B3LYP-D4_zero_point_energy_kJ_per_mol": 419.6, "symmetry_number": 1, "searched": {"relaxations by the learned potential": 308, "constitutions ranked by DFT": 32, "forms that DFT began to relax": 9}, "other_forms": [{"form": "[Pt(CH₂N₅)(CH₃N₅)(OH)(H₂O)]", "spin": "singlet", "shape": "square planar", "donors": {"ring N (like atom 1) of CH₂N₅": 1, "ring N (like atom 1) of CH₃N₅": 1, "OH": 1, "H₂O": 1}, "the_ligands'_movable_protons_are_on": {"ring N (like atom 1)": 1}, "free_energy_above_it_with_no_outer_waters_kJ_per_mol": {"ωB97M-V": -4.5, "PBE0-D3(BJ)": -4.7, "r²SCAN-D4": -5.5, "LC-ωPBE-D3(BJ)": -7.5}}], "B3LYP-D4_harmonic_wavenumbers_cm⁻¹": "25 43 85 90 121 166 195 206 219 231 258 286 300 314 334 353 362 380 441 446 450 467 485 500 667 705 708 749 754 763 766 773 781 914 976 1040 1059 1095 1111 1122 1128 1184 1204 1232 1261 1330 1367 1469 1477 1547 1565 1575 1578 1630 1639 3210 3345 3370 3554 3611 3660 3741 3742", "B3LYP-D4_atoms_Å": "Pt 0.000 0.000 0.000; N -0.118 -0.569 -3.614; C 0.894 0.117 -3.018; N 1.037 0.330 -1.691; N 2.137 1.123 -1.555; N 2.613 1.364 -2.728; N 1.880 0.752 -3.671; H -0.482 -1.357 -3.066; H 0.048 -0.782 -4.595; N -2.453 -4.609 0.576; C -1.801 -3.585 -0.048; N -1.385 -3.620 -1.333; N -0.747 -2.474 -1.532; N -0.779 -1.784 -0.428; N -1.433 -2.443 0.543; H -2.973 -4.362 1.414; H -2.939 -5.258 -0.037; O 0.776 1.843 0.584; O -0.958 -0.231 1.835; H 1.582 1.957 0.016; H 1.077 1.845 1.510; H -1.682 0.409 1.958; H -1.379 -1.134 1.760", "forms_compared_with_outer_waters": {"about": "Each is from its own search, and as DFT left it. Their free energies are by ωB97M-V and the learned potential's vibrations, and are unsure by about 10 kJ/mol. ", "forms": [{"form": "[Pt(CH₂N₅)₂(H₂O)₂]", "spin": "singlet", "shape": "square planar", "donors": {"ring N (like atom 1) of CH₂N₅": 1, "ring N (like atom 2) of CH₂N₅": 1, "H₂O": 2}, "free_energy_kJ_per_mol": 0}, {"form": "[Pt(CH₂N₅)(CH₃N₅)(OH)(H₂O)]", "spin": "singlet", "shape": "square planar", "donors": {"ring N (like atom 1) of CH₂N₅": 1, "ring N (like atom 1) of CH₃N₅": 1, "OH": 1, "H₂O": 1}, "the_ligands'_movable_protons_are_on": {"ring N (like atom 1)": 1}, "free_energy_kJ_per_mol": 21}]}, "its_clusters_with_outer_waters": [{"hydrogen_bonds_given_to_the_outer_waters": 4, "hydrogen_bonds_taken_from_them": 6, "ωB97M-V_charge_on_them_e": -0.01, "B3LYP-D4_bonds_to_the_centre_Å": {"ring N (like atom 2) of CH₂N₅": [1.982], "ring N (like atom 1) of CH₂N₅": [1.994], "H₂O": [2.069, 2.081]}, "ωB97M-V_chemical_potential_less_that_with_no_outer_waters_kJ_per_mol": -24.7}], "the_first_cluster's_B3LYP-D4_atoms_Å": "Pt 0.000 0.000 0.000; N -0.480 -0.397 -3.426; C 0.798 -0.304 -2.934; N 1.128 -0.148 -1.637; N 2.472 -0.002 -1.590; N 2.924 -0.064 -2.797; N 1.913 -0.254 -3.667; H -1.141 -0.878 -2.816; H -0.535 -0.733 -4.398; N -3.651 -3.561 -1.431; C -2.473 -3.028 -1.000; N -1.458 -3.745 -0.472; N -0.528 -2.862 -0.118; N -0.968 -1.678 -0.420; N -2.187 -1.719 -0.984; H -4.206 -2.981 -2.054; H -3.628 -4.546 -1.682; O 1.017 1.757 0.457; O -1.148 0.223 1.707; H 1.970 1.673 0.274; H 0.909 2.002 1.437; H -1.934 0.840 1.497; H -1.567 -0.632 2.031; O -2.207 4.252 0.783; H -1.534 4.083 0.073; H -1.695 4.562 1.546; O -4.163 0.275 3.378; H -3.605 -0.517 3.256; H -3.906 0.854 2.630; O 2.065 -0.665 -6.381; H 2.644 -1.425 -6.542; H 2.092 -0.518 -5.392; O -0.964 -4.027 3.381; H -1.082 -4.715 2.677; H -0.020 -3.807 3.360; O -1.796 2.084 -2.978; H -1.297 1.277 -3.263; H -2.093 2.510 -3.796; O -3.609 0.716 -1.321; H -3.045 1.239 -1.933; H -3.142 -0.152 -1.241; O 0.401 2.188 2.930; H -0.205 1.419 2.879; H 1.064 1.954 3.599; O -3.172 1.729 1.153; H -2.856 2.664 1.056; H -3.390 1.413 0.236; O -0.395 3.646 -1.166; H -0.870 3.096 -1.832; H 0.165 3.014 -0.675; O -2.438 -1.911 2.571; H -2.969 -2.270 1.843; H -1.885 -2.676 2.888; O -0.599 -1.338 -6.244; H -1.101 -0.738 -6.816; H 0.350 -1.115 -6.411; O -1.458 -5.818 1.361; H -0.748 -6.449 1.170; H -1.453 -5.179 0.599"}], "run_times": ["a search by a learned potential (OrbMol-v2, with a cheap continuum), with single points and forces by B3LYP-D4 in C-PCM water in PySCF, 3 runs (21 to 26 atoms): 314 to 1,150 s each on 16 vCPUs (AMD EPYC, Intel Xeon).", "relaxation of the likeliest forms by B3LYP-D4 in C-PCM water, in PySCF, 2 runs (18 to 23 atoms): 492 to 705 s each on 8 vCPUs (AMD EPYC).", "a search by a learned potential (OrbMol-v2, with a cheap continuum), with single points by B3LYP-D4 in C-PCM water in PySCF, 2 runs (3 to 8 atoms): 18 to 96 s each on 8 vCPUs (AMD EPYC).", "relaxation of the likeliest forms by B3LYP-D4 in C-PCM water, in PySCF, 2 runs (3 to 8 atoms): 17 to 67 s each on 4 vCPUs (AMD EPYC).", "vibrations by B3LYP-D4 in C-PCM water, in PySCF, 2 runs (3 to 8 atoms): 5 to 66 s each on 4 vCPUs (AMD EPYC).", "def2-TZVPD single points in PySCF, in four functionals in SMD water, and in ωB97M-V also in C-PCM and a vacuum, 6 runs (3 to 18 atoms): 11 to 1,101 s each on 4 vCPUs (AMD EPYC, Intel Xeon).", "vibrations by B3LYP-D4 in C-PCM water, in PySCF, 3 runs (18 to 23 atoms): 280 to 1,013 s each on 16 vCPUs (AMD EPYC, Intel Xeon).", "a search of outer waters by a learned potential (OrbMol-v2, with a cheap continuum), 6 runs (44 to 59 atoms): 732 to 1,331 s each on 32 vCPUs (AMD EPYC, Intel Xeon).", "relaxation with outer waters by B3LYP-D4 in C-PCM water, in PySCF, 4 runs (44 to 54 atoms): 413 to 818 s each on 16 vCPUs (AMD EPYC, Intel Xeon).", "vibrations with outer waters by B3LYP-D4 in C-PCM water, in PySCF, 8 runs (44 to 59 atoms): 1,327 to 4,123 s each on 32 vCPUs (AMD EPYC, Intel Xeon).", "def2-TZVPD single points in PySCF, in three functionals in SMD water, 3 runs (54 to 59 atoms): 720 to 1,227 s each on 32 vCPUs (AMD EPYC).", "def2-TZVPD single points in PySCF, in three functionals in SMD water, 3 runs (44 atoms): 691 to 751 s each on 16 vCPUs (Intel Xeon).", "def2-TZVPD single points in PySCF, in four functionals in SMD water, and in ωB97M-V also in C-PCM and a vacuum, 4 runs (23 atoms): 654 to 1,708 s each on 8 vCPUs (AMD EPYC, Intel Xeon).", "relaxation with outer waters by B3LYP-D4 in C-PCM water, in PySCF, 2 runs (59 atoms): 791 to 1,486 s each on 32 vCPUs (AMD EPYC, Intel Xeon)."]}